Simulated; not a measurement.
{"formula": "ScTi5Ga6", "space_group": "C2/m", "property": "relaxed structure and formation energy", "method": {"name": "r²SCAN", "program": "dft", "known_error": "On alloys and other crystals with few anions or none in our tests, it missed measured formation enthalpies by 0.05 eV per atom and volumes by 1.5% on average. Its competing phases and elements may have used any of our builds. Put on one zero, their energies agreed within 0.13 meV per atom in nine of ten, but about one magnetic run in fifty ended in another state."}, "notes": ["A learned potential took the relaxation's first steps, and DFT finished it. No distortion of lower symmetry was looked for, except any that an order of spins or orbitals brings, so the crystal may be unstable against one.", "The hull is built from a list of measured and predicted phases of these elements, in the same method. Most of those were relaxed by a learned potential and then loosely by DFT, which in a few left the potential's cell as it was.", "In our tests the cohesive energies of 22 transition metals missed by 0.4 eV per atom on average, and a compound carries its elements' errors in proportion.", "The states at the Fermi level are averaged over about 0.1 eV.", "A label such as Ti1 counts that element's sites, in the structure's order.", "The formation energy is relative to hcp Sc (ferromagnetic in r²SCAN, unlike the real metal; the moments lower that metal by about 40 meV per Sc atom), ω-Ti (lower in r²SCAN than its usual form) and α-Ga.", "Our list of phases has no other structure of this formula, so none was compared.", "r²SCAN can give a metal moments that are too large, or that the real one lacks, and can choose the wrong order."], "caution": "Some of these results are doubtful; see the notes after them.", "values": {"formation_energy_eV_per_atom": -0.524, "energy_above_hull_meV_per_atom": 29, "cohesive_energy_eV_per_atom": 4.23, "band_gap_eV": 0.0, "states_at_fermi_level_per_eV_per_atom": 0.59, "unenhanced_sommerfeld_coefficient_mJ_per_K2_per_mol_of_atoms": 1.4, "density_g_per_cm3": 6.09, "volume_Å3_per_atom": 15.98, "magnetic_order": "ferromagnetic", "kind_of_order_is_decided_in_this_method": false, "net_moment_μB_per_formula_unit": 2.1, "dimensions_of_bonding": 3, "is_polar": false, "nearest_neighbours_Å": {"Ga–Ga": 2.74, "Ti–Ga": 2.78, "Sc–Ti": 2.83}, "neighbours": {"Sc": "4 Ti (2 at 2.83 and 2 at 2.86 Å) and 8 Ga (4 at 2.85 and 4 at 2.86 Å) [cuboctahedron]", "Ti1": "8 Ga (4 at 2.80 and 4 at 2.84 Å), 2 Ti at 2.83 Å and 2 Sc at 2.83 Å [cuboctahedron]", "Ti2": "8 Ga at 2.78 to 2.86 Å, 3 Ti (1 at 2.81 and 2 at 2.83 Å) and 1 Sc at 2.86 Å [cuboctahedron]", "Ti3": "8 Ga (2 at 2.80, 4 at 2.81 and 2 at 2.82 Å) and 4 Ti (1 at 2.81 and 3 at 2.83 Å) [cuboctahedron]", "Ga1": "4 Ga (1 at 2.74, 2 at 2.87 and 1 at 2.92 Å), 6 Ti (4 at 2.80 and 2 at 2.85 Å) and 2 Sc at 2.85 Å [cuboctahedron]", "Ga2": "4 Ga at 2.76 to 2.88 Å, 7 Ti at 2.78 to 2.86 Å and 1 Sc at 2.86 Å [cuboctahedron]"}, "lowest_mixture_of_other_formulas": [{"formula": "TiGa", "space_group": "P4/mmm", "share_of_atoms": 0.833, "formation_energy_eV_per_atom": -0.527, "structure_is_from": "the Materials Project"}, {"formula": "ScGa", "space_group": "Cmcm", "share_of_atoms": 0.167, "formation_energy_eV_per_atom": -0.683, "structure_is_from": "the Materials Project"}], "energy_above_that_mixture_meV_per_atom": 29}, "structure": {"cell": {"a": 13.853, "b": 5.666, "c": 4.885, "beta": 90.41}, "sites": [["Sc", "2a", 0, 0, 0], ["Ti", "2b", 0, 0.5, 0], ["Ti", "4i", 0.1676, 0, 0.6597], ["Ti", "4i", 0.3336, 0, 0.3336], ["Ga", "4h", 0, 0.2578, 0.5], ["Ga", "8j", 0.1694, 0.2539, 0.1651]], "relaxed_in": "r²SCAN", "before_relaxation": {"source": "a calculated one from the Alexandria database", "space_group": "C2/m", "cell": {"a": 13.865, "b": 5.747, "c": 4.879, "beta": 90.83}, "sites": [["Sc", "2a", 0, 0, 0], ["Ti", "2b", 0, 0.5, 0], ["Ti", "4i", 0.1682, 0, 0.6571], ["Ti", "4i", 0.3337, 0, 0.3332], ["Ga", "4h", 0, 0.2575, 0.5], ["Ga", "8j", 0.1693, 0.2538, 0.1648]]}}, "notes_on_the_results": {"notes": ["The magnetic order is undecided, since the lowest states are too close to rank with confidence."]}, "run_times": {"relaxation_and_ground_state": ["The learned potential PET-MAD, first guess at the structure, which DFT may not use (12 atoms): 18 s on 4 vCPUs (AMD EPYC).", "r²SCAN single point, 2 runs (12 atoms): 16 s (216 k-points, light settings) and 21 s (48 k-points, spin-polarised) on 4 vCPUs (AMD EPYC).", "r²SCAN single point, 47 runs (spin-polarised): from 12 s to 58 s (both of those: 12 atoms, 216 k-points, light settings) on 16 vCPUs (AMD EPYC), summing to 20 min.", "r²SCAN relaxation, 2 runs (spin-polarised, 4 steps): 22 s (12 atoms, 192 k-points) and 71 s (24 atoms, 240 k-points) on 16 vCPUs (AMD EPYC).", "r²SCAN single point with band energies (12 atoms, 480 k-points, bands at 316 k-points, spin-polarised): 63 s on 16 vCPUs (AMD EPYC).", "Together these used 6.1 vCPU-hours."]}}